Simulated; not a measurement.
{"material": "YAl₀.₅Sc₀.₅O₃/KNb₀.₅Sb₀.₅O₃ on Ba₀.₅Pb₀.₅GeO₃(001)", "family": "junctions of perovskite oxides", "design": {"substrate": "Ba0.5Pb0.5GeO3", "face": "001", "first": "YAl0.5Sc0.5O3", "second": "KNb0.5Sb0.5O3"}, "junction": "YAl₀.₅Sc₀.₅O₃/KNb₀.₅Sb₀.₅O₃ on Ba₀.₅Pb₀.₅GeO₃(001)", "structure": "perovskite", "substrate": "Ba₀.₅Pb₀.₅GeO₃", "face": "(001)", "method": {"program": "dft", "version": "0.2.0 for most permittivities and relaxations of superlattices", "settings": "PAW at 520 eV. Each layer is relaxed in r²SCAN as a strained bulk crystal. Its band edges are those of a dielectric-dependent hybrid, which is PBE0 with its share of exact exchange set once to the inverse of the layer's electronic permittivity in r²SCAN. r²SCAN adds the shifts from a finer k-mesh and from spin–orbit coupling. The potentials at the atoms of an r²SCAN superlattice line up the two layers, whose middles are held while the interfaces relax, and the barriers are the mean of its two interfaces'."}, "check_against_measurements": {"summary": "The barrier for holes was compared with five measured junctions (Schafranek et al., 2011; Treske et al., 2015; Baniecki et al., 2017; Kim et al., 2019; Hoffmann et al., 2026), which are too few for a verdict. Two of the five are photoemission values that their authors think 0.3 and 0.4 eV too small, and two more junctions were left out since laboratories disagree. Its mean error was 0.58 eV in a value, more than the measured values' mean size of 0.34 eV, and 0.43 eV in a change between two junctions, which beats predicting no change (0.73 eV) only through one of the five. Two barriers calculated as 1.1 eV were measured as 0.16 and 0.30 eV, and one calculated as −0.54 eV as 0.15 eV. HSE06, which hadn't been chosen beforehand, did better on the same five, with 0.37 eV in a value and 0.16 eV in a change. The barrier for electrons did worse than predicting no change, with a mean error of 1.2 eV on six junctions, whose values were derived from valence offsets and gaps, or from tunnelling fits that their authors call underestimates (Kim et al., 2017 and 2019; Cho et al., 2021). Alloys and the gaps are unchecked.", "properties": {"barrier for holes": {"bar": "missed, with too few cases, an error in a change of 0.43 eV, against a bar of 0.35 and 0.73 for predicting no change, and an error in a value of 0.58 eV, against a bar of 0.17", "least_change_taken_as_resolved": "0.75 eV"}}, "failed": {"barrier for electrons": "an error in a change of 0.83 eV, against a bar of 0.13 and 0.27 for predicting no change"}}, "warnings": "An alloy is one small ordered cell, the interfaces are undoped, and the atoms don't vibrate. Whether a layer could be grown, or would relax its strain, separate or take another structure, is untested. Each bulk layer keeps a centre of inversion, so a ferroelectric is calculated unpolarised. The superlattice's free planes can polarise. In five junctions with a titanate, barring their moves in the plane changed the r²SCAN line-up by up to 0.05 eV. Relaxed in the DFT code's r²SCAN, eleven alloys' lattice constants lay from 0.1% below to 0.8% above the interpolated ones, so an alloy's strains can be out by that much. Two B cations in equal amounts are in rock-salt order, whose gap may be far from a random alloy's. The layers share an AO plane at one interface and a BO₂ plane at the other, and the barriers are the mean of the two. Those planes leave no charge even where the cations' valences differ, so any electron gas is left out.", "definitions": "The barrier for electrons is the second layer's conduction edge less the first's, and that for holes is the first's valence edge less the second's. Of the four methods, the last is the result, and the only one that the check against measurements speaks of. The substrate only sets the lattice in the plane. Strain is positive under tension, against a lattice that in an alloy is interpolated linearly between calculated ones.", "barriers_from_the_first_layer_into_the_second_eV": {"r²SCAN": {"electrons": -1.792, "holes": 0.314}, "HSE06": {"electrons": -1.997, "holes": 0.359}, "dielectric-dependent hybrid": {"electrons": -2.049, "holes": 0.278}, "that hybrid with spin–orbit coupling": {"electrons": -2.046, "holes": 0.277}}, "calculated_alignment": "staggered (type II)", "layers": [{"material": "YAl₀.₅Sc₀.₅O₃", "is_an_ordered_model_of_an_alloy": true, "strains_along_the_cell_vectors_in_the_plane_percent": [1.46, 1.46], "principal_strains_in_the_plane_percent": [1.46, 1.46], "strain_along_the_growth_percent": -1.09, "mean_bonds_A": {"Al–O": 1.933, "Sc–O": 2.095}, "mean_B_O_B_angles_degrees": {"in the plane": 146.8, "across the plane": 143.1}, "electronic_permittivity_r2scan": 4.14, "share_of_exact_exchange": 0.242, "orbitals_of_the_edges_r2scan": {"valence": {"O 2p": 0.983, "Y 4d": 0.01}, "conduction": {"O 2s": 0.02, "O 2p": 0.063, "Al 3p": 0.012, "Sc 3d": 0.524, "Y 4d": 0.379}}, "gap_eV": {"r²SCAN": 4.987, "HSE06": 6.193, "dielectric-dependent hybrid": 6.875, "that hybrid with spin–orbit coupling": 6.87}, "structure_before_relaxing_A": {"symbols": ["O", "O", "O", "O", "O", "O", "O", "O", "O", "O", "O", "O", "Al", "Sc", "Sc", "Al", "Y", "Y", "Y", "Y"], "cell": [[5.486, 0.0, 0.0], [0.0, 5.486, 0.0], [0.0, 0.0, 7.580737]], "positions": [[1.23435, 1.50865, -0.18951], [3.97735, 1.23435, 0.18951], [1.50865, 4.25165, -0.18951], [4.25165, 3.97735, 0.18951], [0.274312, 0.0, 1.895184], [2.468688, 2.743, 1.895184], [1.23435, 1.50865, 3.979878], [3.97735, 1.23435, 3.600859], [1.50865, 4.25165, 3.979878], [4.25165, 3.97735, 3.600859], [-0.274312, 0.0, 5.685553], [3.017312, 2.743, 5.685553], [0.0, 0.0, 0.0], [2.743, 2.743, 0.0], [0.0, 0.0, 3.790369], [2.743, 2.743, 3.790369], [2.743, 0.0, 1.895184], [0.0, 2.743, 1.895184], [2.743, 0.0, 5.685553], [0.0, 2.743, 5.685553]]}, "structure_after_relaxing_A": {"symbols": ["O", "O", "O", "O", "O", "O", "O", "O", "O", "O", "O", "O", "Al", "Sc", "Sc", "Al", "Y", "Y", "Y", "Y"], "cell": [[5.486, 0.0, 0.0], [0.0, 5.486, 0.0], [0.023591, 0.0, 7.563267]], "positions": [[1.047573, 1.606437, 7.138748], [3.907136, 1.041769, 0.418057], [1.602455, 4.444231, 7.14521], [4.462018, 3.879563, 0.424519], [0.598783, 0.210583, 1.800495], [2.156013, 2.953583, 1.981138], [1.175932, 1.701231, 4.199691], [3.778778, 1.136563, 3.357114], [1.730814, 4.349437, 4.206153], [4.333659, 3.784769, 3.363577], [4.910809, -0.210583, 5.762772], [3.353578, 2.532417, 5.582129], [0.0, -0.0, -0.0], [2.743, 2.743, -0.0], [0.011796, -0.0, 3.781634], [2.754796, 2.743, 3.781634], [2.811263, -0.303821, 1.904726], [-0.056468, 2.439179, 1.876907], [2.698328, 0.303821, 5.658541], [0.080059, 3.046821, 5.68636]]}}, {"material": "KNb₀.₅Sb₀.₅O₃", "is_an_ordered_model_of_an_alloy": true, "strains_along_the_cell_vectors_in_the_plane_percent": [-2.54, -2.54], "principal_strains_in_the_plane_percent": [-2.54, -2.54], "strain_along_the_growth_percent": 0.95, "mean_bonds_A": {"Nb–O": 1.965, "Sb–O": 1.961}, "mean_B_O_B_angles_degrees": {"in the plane": 180.0, "across the plane": 180.0}, "electronic_permittivity_r2scan": 4.36, "share_of_exact_exchange": 0.229, "orbitals_of_the_edges_r2scan": {"valence": {"O 2p": 0.999}, "conduction": {"O 2s": 0.219, "O 2p": 0.111, "Nb 4d": 0.336, "Sb 5s": 0.331}}, "gap_eV": {"r²SCAN": 3.509, "HSE06": 4.555, "dielectric-dependent hybrid": 5.105, "that hybrid with spin–orbit coupling": 5.101}, "structure_before_relaxing_A": {"symbols": ["O", "O", "O", "O", "O", "O", "O", "O", "O", "O", "O", "O", "Nb", "Sb", "Sb", "Nb", "K", "K", "K", "K"], "cell": [[5.486, 0.0, 0.0], [0.0, 5.486, 0.0], [0.0, 0.0, 8.083852]], "positions": [[1.23435, 1.50865, -0.202112], [3.97735, 1.23435, 0.202112], [1.50865, 4.25165, -0.202112], [4.25165, 3.97735, 0.202112], [0.274279, 0.0, 2.020963], [2.468721, 2.743, 2.020963], [1.23435, 1.50865, 4.244038], [3.97735, 1.23435, 3.839814], [1.50865, 4.25165, 4.244038], [4.25165, 3.97735, 3.839814], [-0.274279, 0.0, 6.062889], [3.017279, 2.743, 6.062889], [0.0, 0.0, 0.0], [2.743, 2.743, 0.0], [0.0, 0.0, 4.041926], [2.743, 2.743, 4.041926], [2.743, 0.0, 2.020963], [0.0, 2.743, 2.020963], [2.743, 0.0, 6.062889], [0.0, 2.743, 6.062889]]}, "structure_after_relaxing_A": {"symbols": ["O", "O", "O", "O", "O", "O", "O", "O", "O", "O", "O", "O", "Nb", "Sb", "Sb", "Nb", "K", "K", "K", "K"], "cell": [[5.486, 0.0, 0.0], [0.0, 5.486, 0.0], [2.2e-05, 0.0, 8.035567]], "positions": [[1.372995, 1.373119, 8.03558], [4.112881, 1.372974, -1.2e-05], [1.37314, 4.113026, 8.035579], [4.113027, 4.112881, -1.3e-05], [-9e-06, -1e-05, 2.010075], [2.74302, 2.74299, 2.007708], [1.369892, 1.370026, 4.017772], [4.115984, 1.369881, 4.017796], [1.370038, 4.116119, 4.01777], [4.116129, 4.115974, 4.017795], [5.486031, 1e-05, 6.025491], [2.743001, 2.74301, 6.027859], [0.0, -0.0, 0.0], [2.743, 2.743, 0.0], [1.1e-05, -0.0, 4.017783], [2.743011, 2.743, 4.017783], [2.743006, -2e-06, 2.008892], [5e-06, 2.742998, 2.008891], [2.743015, 2e-06, 6.026674], [1.7e-05, 2.743002, 6.026676]]}}], "superlattice": {"thicknesses_A": {"KNb₀.₅Sb₀.₅O₃": 22.1, "YAl₀.₅Sc₀.₅O₃": 24.6}, "atoms_held": [1, 3, 6, 8, 11, 14, 17, 20, 23, 26, 29, 31, 34, 36, 39, 42, 45, 48, 51, 53, 56, 59, 63, 66, 70, 73, 76, 79, 82, 85, 89, 92, 95, 98, 102, 105, 108, 111, 115, 118], "structure_before_relaxing_A": {"symbols": ["O", "O", "O", "O", "O", "O", "O", "O", "O", "O", "O", "O", "O", "O", "O", "O", "O", "O", "O", "O", "O", "O", "O", "O", "O", "O", "O", "O", "O", "O", "O", "O", "O", "Nb", "Nb", "Nb", "Sb", "Sb", "Sb", "Sb", "Sb", "Nb", "Nb", "Nb", "K", "K", "K", "K", "K", "K", "K", "K", "K", "K", "K", "O", "O", "O", "O", "O", "O", "O", "O", "O", "O", "O", "O", "O", "O", "O", "O", "O", "O", "O", "O", "O", "O", "O", "O", "O", "O", "O", "O", "O", "O", "O", "O", "O", "O", "O", "O", "O", "O", "O", "Al", "Al", "Al", "Sc", "Sc", "Sc", "Sc", "Sc", "Sc", "Sc", "Al", "Al", "Al", "Y", "Y", "Y", "Y", "Y", "Y", "Y", "Y", "Y", "Y", "Y", "Y", "Y"], "cell": [[5.486, 0.0, 0.0], [0.0, 5.486, 0.0], [0.076731, 0.0, 46.678427]], "positions": [[1.372973, 1.373119, 1.3e-05], [1.372995, 1.373119, 8.03558], [1.373017, 1.373119, 16.071147], [4.112903, 1.372974, 8.035555], [4.112925, 1.372974, 16.071122], [1.373118, 4.113026, 1.2e-05], [1.37314, 4.113026, 8.035579], [1.373162, 4.113026, 16.071146], [4.113049, 4.112881, 8.035554], [4.113071, 4.112881, 16.071121], [5.485991, 5.48599, 2.010075], [5.486013, 5.48599, 10.045642], [5.486035, 5.48599, 18.081209], [2.74302, 2.74299, 2.007708], [2.743042, 2.74299, 10.043275], [2.743064, 2.74299, 18.078842], [1.369892, 1.370026, 4.017772], [1.369914, 1.370026, 12.053339], [1.369936, 1.370026, 20.088906], [4.115984, 1.369881, 4.017796], [4.116006, 1.369881, 12.053363], [4.116028, 1.369881, 20.08893], [1.370038, 4.116119, 4.01777], [1.37006, 4.116119, 12.053337], [1.370082, 4.116119, 20.088904], [4.116129, 4.115974, 4.017795], [4.116151, 4.115974, 12.053362], [4.116173, 4.115974, 20.088929], [5.486031, 1e-05, 6.025491], [5.486053, 1e-05, 14.061058], [2.743001, 2.74301, 6.027859], [2.743023, 2.74301, 14.063426], [2.743045, 2.74301, 22.098993], [0.0, 0.0, 0.0], [5.486022, 0.0, 8.035567], [5.486044, 0.0, 16.071134], [2.743022, 2.743, 8.035567], [2.743044, 2.743, 16.071134], [5.486011, 0.0, 4.017783], [5.486033, 0.0, 12.05335], [5.486055, 0.0, 20.088917], [2.743011, 2.743, 4.017783], [2.743033, 2.743, 12.05335], [2.743055, 2.743, 20.088917], [2.743006, 5.485998, 2.008892], [2.743028, 5.485998, 10.044459], [2.74305, 5.485998, 18.080026], [5.486005, 2.742998, 2.008891], [5.486027, 2.742998, 10.044458], [5.486049, 2.742998, 18.080025], [2.743015, 2e-06, 6.026674], [2.743037, 2e-06, 14.062241], [5.486017, 2.743002, 6.026676], [5.486039, 2.743002, 14.062243], [5.486061, 2.743002, 22.09781], [1.02994, 1.606437, 23.564107], [1.053531, 1.606437, 31.127374], [1.077122, 1.606437, 38.690641], [3.913094, 1.041769, 24.406683], [3.936685, 1.041769, 31.96995], [3.960276, 1.041769, 39.533217], [3.907136, 1.041769, 0.418057], [1.584822, 4.444231, 23.570569], [1.608413, 4.444231, 31.133836], [1.632004, 4.444231, 38.697103], [4.467976, 3.879563, 24.413145], [4.491567, 3.879563, 31.976412], [4.515158, 3.879563, 39.539679], [4.462018, 3.879563, 0.424519], [0.604741, 0.210583, 25.789121], [0.628332, 0.210583, 33.352388], [0.651923, 0.210583, 40.915655], [2.161971, 2.953583, 25.969764], [2.185562, 2.953583, 33.533031], [2.209153, 2.953583, 41.096298], [1.18189, 1.701231, 28.188317], [1.205481, 1.701231, 35.751584], [1.229072, 1.701231, 43.314851], [3.784736, 1.136563, 27.34574], [3.808327, 1.136563, 34.909007], [3.831918, 1.136563, 42.472274], [1.736772, 4.349437, 28.194779], [1.760363, 4.349437, 35.758046], [1.783954, 4.349437, 43.321313], [4.339617, 3.784769, 27.352203], [4.363208, 3.784769, 34.91547], [4.386799, 3.784769, 42.478737], [4.893176, 5.275417, 22.188131], [4.916767, 5.275417, 29.751398], [4.940358, 5.275417, 37.314665], [4.963949, 5.275417, 44.877932], [3.359536, 2.532417, 29.570755], [3.383127, 2.532417, 37.134022], [3.406718, 2.532417, 44.697289], [5.491958, 0.0, 23.988626], [5.515549, 0.0, 31.551893], [5.53914, 0.0, 39.11516], [2.748958, 2.743, 23.988626], [2.772549, 2.743, 31.551893], [2.79614, 2.743, 39.11516], [2.743, 2.743, -0.0], [5.503754, 0.0, 27.77026], [5.527345, 0.0, 35.333527], [5.550936, 0.0, 42.896794], [2.760754, 2.743, 27.77026], [2.784345, 2.743, 35.333527], [2.807936, 2.743, 42.896794], [2.817221, 5.182179, 25.893352], [2.840812, 5.182179, 33.456619], [2.864403, 5.182179, 41.019886], [5.43549, 2.439179, 25.865533], [5.459081, 2.439179, 33.4288], [5.482672, 2.439179, 40.992067], [2.680695, 0.303821, 22.0839], [2.704286, 0.303821, 29.647167], [2.727877, 0.303821, 37.210434], [2.751468, 0.303821, 44.773701], [0.086017, 3.046821, 29.674986], [0.109608, 3.046821, 37.238253], [0.133199, 3.046821, 44.80152]]}, "structure_after_relaxing_A": {"symbols": ["O", "O", "O", "O", "O", "O", "O", "O", "O", "O", "O", "O", "O", "O", "O", "O", "O", "O", "O", "O", "O", "O", "O", "O", "O", "O", "O", "O", "O", "O", "O", "O", "O", "Nb", "Nb", "Nb", "Sb", "Sb", "Sb", "Sb", "Sb", "Nb", "Nb", "Nb", "K", "K", "K", "K", "K", "K", "K", "K", "K", "K", "K", "O", "O", "O", "O", "O", "O", "O", "O", "O", "O", "O", "O", "O", "O", "O", "O", "O", "O", "O", "O", "O", "O", "O", "O", "O", "O", "O", "O", "O", "O", "O", "O", "O", "O", "O", "O", "O", "O", "O", "Al", "Al", "Al", "Sc", "Sc", "Sc", "Sc", "Sc", "Sc", "Sc", "Al", "Al", "Al", "Y", "Y", "Y", "Y", "Y", "Y", "Y", "Y", "Y", "Y", "Y", "Y", "Y"], "cell": [[5.486, 0.0, 0.0], [0.0, 5.486, 0.0], [0.076731, 0.0, 46.678427]], "positions": [[1.073302, 1.551083, -0.476215], [1.372995, 1.373119, 8.03558], [1.368306, 1.360364, 16.039224], [4.112903, 1.372974, 8.035555], [4.109319, 1.3694, 16.094699], [1.56052, 4.39846, -0.494371], [1.37314, 4.113026, 8.035579], [1.355003, 4.101482, 16.032406], [4.113049, 4.112881, 8.035554], [4.101431, 4.113488, 16.08112], [5.586523, 5.497959, 2.015445], [5.486013, 5.48599, 10.045642], [5.562491, 5.465886, 18.096673], [2.652829, 2.750086, 2.094882], [2.743042, 2.74299, 10.043275], [2.64262, 2.763293, 18.0493], [1.372993, 1.344801, 4.079989], [1.369914, 1.370026, 12.053339], [1.208119, 1.524674, 20.203421], [4.126451, 1.357135, 4.009783], [4.116006, 1.369881, 12.053363], [3.889968, 1.165123, 19.965507], [1.355528, 4.107228, 4.080408], [1.37006, 4.116119, 12.053337], [1.59282, 4.386235, 20.378858], [4.120775, 4.117556, 4.008466], [4.116151, 4.115974, 12.053362], [4.279661, 3.942152, 19.942426], [5.467857, -0.003506, 6.049048], [5.486053, 1e-05, 14.061058], [2.75721, 2.739977, 6.054363], [2.743023, 2.74301, 14.063426], [2.966125, 2.593078, 21.948864], [-0.092722, 0.008069, 0.074524], [5.486022, 0.0, 8.035567], [5.488136, -0.009247, 16.061703], [2.743022, 2.743, 8.035567], [2.732416, 2.737697, 16.055162], [5.487635, -0.009487, 4.072296], [5.486033, 0.0, 12.05335], [5.458817, 0.011117, 20.106257], [2.733141, 2.733449, 4.015674], [2.743033, 2.743, 12.05335], [2.765303, 2.768957, 20.06391], [2.730715, 5.455505, 2.10515], [2.743028, 5.485998, 10.044459], [2.729495, 5.47208, 18.028752], [5.484759, 2.704432, 2.112318], [5.486027, 2.742998, 10.044458], [5.470402, 2.706496, 18.02428], [2.743518, -0.004831, 6.04817], [2.743037, 2e-06, 14.062241], [5.483836, 2.738354, 6.047954], [5.486039, 2.743002, 14.062243], [5.512785, 2.871886, 22.142888], [1.26511, 1.45546, 23.728304], [1.053531, 1.606437, 31.127374], [1.076298, 1.609962, 38.677549], [4.023375, 1.078191, 24.290734], [3.936685, 1.041769, 31.96995], [3.959659, 1.043987, 39.50903], [3.796697, 1.000484, 0.065393], [1.697059, 4.475212, 23.682783], [1.608413, 4.444231, 31.133836], [1.633235, 4.444335, 38.686159], [4.46612, 3.9716, 24.436029], [4.491567, 3.879563, 31.976412], [4.51115, 3.882233, 39.517806], [4.522859, 3.775935, 0.080663], [0.605948, 0.196026, 25.848238], [0.628332, 0.210583, 33.352388], [0.656054, 0.212532, 40.859483], [2.189978, 2.979468, 25.997933], [2.185562, 2.953583, 33.533031], [2.205071, 2.952745, 41.060152], [1.206162, 1.710751, 28.200521], [1.205481, 1.701231, 35.751584], [1.219024, 1.694647, 43.253918], [3.811124, 1.163617, 27.320331], [3.808327, 1.136563, 34.909007], [3.823472, 1.132809, 42.430521], [1.752645, 4.355539, 28.219983], [1.760363, 4.349437, 35.758046], [1.780135, 4.357561, 43.247387], [4.367072, 3.789295, 27.371469], [4.363208, 3.784769, 34.91547], [4.394733, 3.770691, 42.433538], [5.050698, 5.490341, 22.048698], [4.915483, 5.280769, 29.762757], [4.940358, 5.275417, 37.314665], [4.978771, 5.289816, 44.736969], [3.375694, 2.531211, 29.579877], [3.383127, 2.532417, 37.134022], [3.357193, 2.559992, 44.632969], [5.604725, -0.016726, 24.031953], [5.515549, 0.0, 31.551893], [5.536972, 0.002047, 39.084567], [2.755013, 2.764407, 24.043322], [2.772549, 2.743, 31.551893], [2.795803, 2.743516, 39.090947], [2.751144, 2.801097, 0.024476], [5.519011, 0.013023, 27.786291], [5.527345, 0.0, 35.333527], [5.561221, -0.009807, 42.800697], [2.785092, 2.763007, 27.785115], [2.784345, 2.743, 35.333527], [2.793514, 2.753948, 42.846823], [2.846554, 5.219641, 25.867329], [2.840812, 5.182179, 33.456619], [2.860663, 5.178769, 40.975563], [5.467204, 2.463403, 25.864016], [5.459081, 2.439179, 33.4288], [5.483286, 2.436842, 40.944263], [2.7565, 0.286923, 22.282579], [2.708127, 0.308973, 29.654114], [2.727877, 0.303821, 37.210434], [2.749144, 0.34594, 44.689444], [0.096496, 3.055388, 29.668033], [0.109608, 3.046821, 37.238253], [0.084973, 3.029323, 44.707621]]}}, "run_times": ["r²SCAN relaxation of a strained layer in the DFT code, 4 runs (20 atoms): 38 to 51 s each on 16 vCPUs (AMD EPYC, Intel Xeon).", "r²SCAN bands and permittivity of a strained layer in the DFT code, 2 runs (20 atoms): 67 to 88 s each on 16 vCPUs (AMD EPYC).", "r²SCAN, HSE06, dielectric-dependent hybrid and spin–orbit levels of a strained layer in the DFT code, 2 runs (20 atoms): 79 to 125 s each on 16 vCPUs (AMD EPYC).", "r²SCAN relaxation of the superlattice (120 atoms): 250 s on 16 vCPUs (Intel Xeon)."]}